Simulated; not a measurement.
{"reaction": "InEt2(hmds) + H2O → InEt2(OH) + SiMe3(NHSiMe3)", "what": "Exchange of hmds in (bis(trimethylsilyl)amido)diethylindium (INCA-1) with H2O, in the gas", "ligands": {"Et": "ethyl", "hmds": "bis(trimethylsilyl)amido", "OH": "hydroxo"}, "about": "Each species is calculated as one uncharged molecule in vacuum, in its lowest form found, whatever its form in a real solid, liquid or vapour. Molecules are chosen to fill series, and some have never been made.", "series": ["Exchange of hmds in InEt2(hmds) with a co-reactant, in the gas"], "method": {"program": "The DFT code, in Gaussian basis sets, with all electrons and scalar relativity (X2C).", "structures": "Shapes, conformers and spins were searched with the learned potential OrbMol-v2. The lowest few of each spin were then relaxed in PBE0-D3(BJ), which also gave the harmonic vibrations. That used x2c-TZVPPall on C and H, and the energies' basis on other atoms.", "energies": "Single points on those structures, each with a search for lower electronic states, in x2c-TZVPPall (quadruple zeta from K on) with added diffuse functions, and with no counterpoise correction. Open shells are unrestricted, and so is a singlet where that lowers it. Each species has the spin that is lowest in ωB97M-V, which is the main method. ωB97M(2) is a double hybrid.", "CCSD(T)": "On restricted Hartree–Fock orbitals, in x2c-TZVPPall, plus MP2's change on going to x2c-QZVPPall with added diffuse functions. Hf to Hg instead have cc-pwCVTZ-PP and cc-pwCVQZ-PP, with core potentials. The valence is correlated, with any shells just under it, and the rest is frozen. It isn't extrapolated to a complete basis.", "thermal_terms": "An ideal gas at 1 bar, of rigid rotors with PBE0-D3(BJ)'s unscaled harmonic vibrations. The entropy of modes under about 100 cm⁻¹ is damped by Grimme's formula. Only one conformer counts, so entropies and free energies of floppy molecules are rough. All the methods share these terms, and the spin–orbit shift.", "charges_and_bond_orders": "Intrinsic charges and spin populations come from the DFT code's own form of intrinsic atomic orbitals, and bond orders are Wiberg–Mayer indices in similar orbitals.", "spin_orbit_coupling": "Its shift is that of self-consistent two-component PBE0, in a triple-zeta basis with spin–orbit core potentials on heavy atoms. A light degenerate radical has its first-order lowering instead, and a free F, Cl or Br atom has its hydride's shift plus that lowering (an atom's from the DFT code's built-in PBE atom)."}, "check_against_measurements": "This reaction counts as unchecked, as the check had too few cases like it. On 30 measured exchange enthalpies (nearly all the mean, per ligand, of replacing all of a centre's halides, methyls or hydrides with HF or water), ωB97M-V is off by a mean of 5 kJ/mol (11%), and passes the marks that were set beforehand.", "check_of_the_search": "Of 139 random reactions that were searched again, with 2.5 times the effort and other random starts, 0 of 263 species and 2 of 32 saddles came out over 4 kJ/mol lower. The largest fall in a barrier was 41 kJ/mol (13%). The reaction enthalpies moved by a mean of 0.1 kJ/mol (0.04%). That leaves out 1 whose repeat hadn't ended.", "products_less_reactants": {"enthalpy_at_298_K_kJ_per_mol": {"ωB97M-V": 2.3, "PBE0-D3(BJ)": 3.3, "r²SCAN-D4": -5.5, "ωB97M(2)": 0.5, "CCSD(T)": 6.8}, "agreement": "The 5 values disagree on its sign. They span 12 kJ/mol.", "its_parts_kJ_per_mol": {"ωB97M-V electronic energy": 1.7, "spin–orbit shift": 0.1, "PBE0-D3(BJ) zero-point energy": 4.8, "heating to 298 K": -4.2}, "PBE0-D3(BJ)_entropy_at_298_K_J_per_mol_K": 52, "ωB97M-V_Gibbs_energy_at_1_bar_kJ_per_mol": {"298 K": -13, "500 K": -26, "700 K": -39}, "D3(BJ)_dispersion's_part_of_PBE0's_value_kJ_per_mol": 29.8}, "barrier": {"path": "One step, in the reactant's spin, in which one molecule of the co-reactant binds to the centre, and passes a hydrogen to the leaving ligand's donor atom. No other mechanism was searched, and one may be faster. Any complex of the two reactants isn't calculated here. Where a Lewis acid meets a base such as NH3 or H2O, the barrier from their complex can be higher by 100 kJ/mol or more.", "search": "It's the lowest found in 48 tries with the learned potential OrbMol-v2, refined in PBE0-D3(BJ). Only the potential's own saddle, which lies close by, was followed downhill to both sides.", "check_against_measurements": "This kind of step is unchecked, as the check had no such case. A check on 9 measured activation energies (of β-hydride elimination from alkyls of B, Al and Ga, and of the decay of SiH4, Si2H6 and GeH4) missed its marks, as only 5 gave a saddle in PBE0. With ωB97M-V added for such saddles, 9 of the same cases give one, and ωB97M-V is off by a mean of 10 kJ/mol (6.3%), and most on Si2H6, whose saddle lies under its products. Its changes between like molecules are 83% off, and too few are clear for a verdict.", "notes": ["The saddle lies below the separate reactants, which first bind to each other.", "In enthalpy the saddle lies below the separate products, so parting those takes more than this barrier."], "from_the_separate_reactants_to_the_saddle_without_tunnelling": {"enthalpy_at_298_K_kJ_per_mol": {"ωB97M-V": -22.8, "PBE0-D3(BJ)": -28.3, "r²SCAN-D4": -35.2, "ωB97M(2)": -22.8, "CCSD(T)": -20.7}, "agreement": "The 5 values agree on its sign. They span 14 kJ/mol, or 64% of ωB97M-V's.", "its_parts_kJ_per_mol": {"ωB97M-V electronic energy": -18.8, "spin–orbit shift": 0.2, "PBE0-D3(BJ) zero-point energy": 2.8, "heating to 298 K": -7.0}, "PBE0-D3(BJ)_entropy_at_298_K_J_per_mol_K": -167, "ωB97M-V_Gibbs_energy_at_1_bar_kJ_per_mol": {"298 K": 27, "500 K": 60, "700 K": 92}, "D3(BJ)_dispersion's_part_of_PBE0's_value_kJ_per_mol": -10.2}, "saddle_in_PBE0-D3(BJ)": {"imaginary_wavenumber_cm⁻¹": 1053, "breaking": [{"bond": "O–H", "length_Å": 1.207, "order": 0.42}, {"bond": "In–N", "length_Å": 2.284, "order": 0.47}], "forming": [{"bond": "N–H", "length_Å": 1.315, "order": 0.41}, {"bond": "In–O", "length_Å": 2.226, "order": 0.4}], "moving_hydrogen's_intrinsic_charge_e": 0.34, "centre's_intrinsic_charge_e": 0.98, "atoms_Å": "In 0.000 0.000 0.000; C 2.455 0.483 1.862; C 1.784 1.057 0.620; H 3.323 1.077 2.167; H 1.774 0.453 2.716; H 2.809 -0.539 1.702; H 1.457 2.083 0.814; H 2.477 1.105 -0.220; C -1.890 1.484 1.942; C -1.972 0.534 0.753; H -2.880 1.801 2.282; H -1.327 2.390 1.704; H -1.393 1.019 2.797; H -2.507 1.004 -0.078; H -2.537 -0.361 1.014; C 1.878 -4.116 -2.241; Si 1.829 -2.854 -0.854; C 3.049 -1.519 -1.336; C 2.385 -3.658 0.746; N 0.226 -2.170 -0.677; Si -1.143 -3.139 -0.184; C -1.010 -4.953 -0.640; C -1.343 -3.068 1.680; C -2.670 -2.494 -1.061; H 2.916 -4.399 -2.437; H 1.475 -3.687 -3.162; H 1.322 -5.026 -2.020; H 3.962 -1.993 -1.705; H 2.651 -0.892 -2.137; H 3.327 -0.875 -0.503; H 1.752 -4.505 1.018; H 3.409 -4.028 0.654; H 2.361 -2.945 1.573; H -0.151 -5.447 -0.184; H -1.909 -5.463 -0.282; H -0.955 -5.099 -1.720; H -1.463 -2.049 2.053; H -2.215 -3.643 2.002; H -0.464 -3.499 2.166; H -2.576 -2.661 -2.137; H -3.559 -3.032 -0.721; H -2.846 -1.430 -0.897; O -0.132 -0.299 -2.202; H -0.024 -1.395 -1.709; H -0.988 -0.177 -2.615"}}, "rates": {"method": "Transition-state theory for this one path, with no tunnelling or recrossing, for a free precursor molecule in 100 Pa of the co-reactant. It's capped where the step or its reverse would outrun the collisions of hard spheres 5 Å across. Where the two bind by over about 90 kJ/mol, most of the precursor can be held as their complex, and reacts more slowly than this. It's the forward rate alone, in the high-pressure limit, so a small molecule at a reactor's pressure can be far slower, and a surface far faster. The rates aren't checked against measurements, and an error of 10 kJ/mol changes one 8-fold at 300 °C. The methods share their entropies, whose error can be tenfold too, and isn't in the spread.", "200 °C": {"log10_of_the_rate_per_s": {"ωB97M-V": 3.9, "PBE0-D3(BJ)": 4.5, "r²SCAN-D4": 5.2, "ωB97M(2)": 3.9, "CCSD(T)": 3.6}, "spread_across_methods_in_powers_of_ten": 1.6, "in_ωB97M-V": {"set_by": "the saddle", "ΔH_kJ_per_mol": -23, "log10_of_the_prefactor_of_exp(−ΔH/RT)_per_s": 1.3}}, "300 °C": {"log10_of_the_rate_per_s": {"ωB97M-V": 3.6, "PBE0-D3(BJ)": 4.1, "r²SCAN-D4": 4.7, "ωB97M(2)": 3.6, "CCSD(T)": 3.4}, "spread_across_methods_in_powers_of_ten": 1.3, "in_ωB97M-V": {"set_by": "the saddle", "ΔH_kJ_per_mol": -23, "log10_of_the_prefactor_of_exp(−ΔH/RT)_per_s": 1.5}}, "400 °C": {"log10_of_the_rate_per_s": {"ωB97M-V": 3.4, "PBE0-D3(BJ)": 3.8, "r²SCAN-D4": 4.3, "ωB97M(2)": 3.4, "CCSD(T)": 3.2}, "spread_across_methods_in_powers_of_ten": 1.1, "in_ωB97M-V": {"set_by": "the saddle", "ΔH_kJ_per_mol": -22, "log10_of_the_prefactor_of_exp(−ΔH/RT)_per_s": 1.7}}}, "species": [{"species": "InEt2(hmds)", "name": "(bis(trimethylsilyl)amido)diethylindium (INCA-1)", "formula": "C10H28InNSi2", "spin": "singlet", "starts_relaxed": {"by the learned potential": 40, "by DFT, until clearly higher": 2}, "in_PBE0-D3(BJ)": {"bonds_to_the_centre": [{"ligand": "Et", "count": 2, "distances_Å": {"In–C": 2.16}, "bond_order": 0.83, "relaxed_force_constant_N_per_m": 184, "ligand's_intrinsic_charge_e": -0.27}, {"ligand": "hmds", "count": 1, "distances_Å": {"In–N": 2.107}, "bond_order": 0.67, "relaxed_force_constant_N_per_m": 196, "ligand's_intrinsic_charge_e": -0.46}], "angles_degrees": {"C–In–C": [137], "C–In–N": [110, 112]}, "centre's_charge_e": {"intrinsic": 1.0, "Bader": 1.34}, "dipole_moment_D": 1.67, "highest_filled_level_eV": -6.2, "orbital_gap_eV": 5.56, "zero_point_energy_kJ_per_mol": 936.5, "entropy_at_298_K_J_per_mol_K": 705, "strongest_harmonic_infrared_bands_[cm⁻¹,km/mol]": [[832, 152], [847, 162], [894, 274], [1048, 512], [1269, 203]], "atoms_Å": "In 0.000 0.000 0.000; C 1.339 0.198 -2.787; C 0.634 1.075 -1.763; H 1.586 0.755 -3.695; H 2.272 -0.210 -2.394; H 0.726 -0.656 -3.080; H 1.269 1.906 -1.446; H -0.266 1.529 -2.188; C -0.403 -0.368 3.040; C -0.953 0.461 1.887; H -0.981 -0.221 3.957; H 0.632 -0.105 3.271; H -0.416 -1.436 2.811; H -0.877 1.530 2.091; H -2.016 0.248 1.736; C 2.798 -3.337 -1.270; Si 1.898 -2.606 0.205; C 2.870 -1.094 0.784; C 1.921 -3.879 1.584; N 0.316 -2.076 -0.167; Si -1.083 -2.994 -0.516; C -0.731 -4.420 -1.681; C -1.903 -3.687 1.025; C -2.326 -1.836 -1.341; H 3.827 -3.601 -1.014; H 2.825 -2.630 -2.103; H 2.299 -4.242 -1.623; H 3.899 -1.363 1.037; H 2.935 -0.322 0.009; H 2.434 -0.650 1.685; H 1.385 -4.785 1.288; H 2.943 -4.171 1.840; H 1.443 -3.490 2.486; H -0.053 -5.145 -1.223; H -1.651 -4.950 -1.940; H -0.268 -4.069 -2.606; H -2.189 -2.884 1.709; H -2.804 -4.255 0.780; H -1.224 -4.351 1.563; H -1.921 -1.400 -2.258; H -3.242 -2.369 -1.608; H -2.635 -1.020 -0.677"}}, {"species": "H2O", "name": "water", "formula": "H2O", "smiles": "O", "spin": "singlet"}, {"species": "InEt2(OH)", "name": "diethyl(hydroxo)indium", "formula": "C4H11InO", "spin": "singlet", "starts_relaxed": {"by the learned potential": 32, "by DFT, until clearly higher": 3}, "in_PBE0-D3(BJ)": {"bonds_to_the_centre": [{"ligand": "Et", "count": 2, "distances_Å": {"In–C": 2.154}, "bond_order": 0.85, "relaxed_force_constant_N_per_m": 187, "ligand's_intrinsic_charge_e": -0.26}, {"ligand": "OH", "count": 1, "distances_Å": {"In–O": 2.017}, "bond_order": 0.78, "relaxed_force_constant_N_per_m": 258, "ligand's_intrinsic_charge_e": -0.52}], "angles_degrees": {"C–In–C": [141], "C–In–O": [106, 112]}, "centre's_charge_e": {"intrinsic": 1.06, "Bader": 1.35}, "dipole_moment_D": 2.59, "highest_filled_level_eV": -6.9, "orbital_gap_eV": 6.12, "zero_point_energy_kJ_per_mol": 373.1, "entropy_at_298_K_J_per_mol_K": 426, "strongest_harmonic_infrared_bands_[cm⁻¹,km/mol]": [[363, 69], [558, 89], [738, 92], [3032, 104], [3094, 50]], "atoms_Å": "In 0.000 0.000 0.000; C -1.991 -0.203 2.336; C -1.348 -1.090 1.277; H -1.241 0.336 2.918; H -2.598 -0.790 3.032; H -2.646 0.549 1.891; H -2.098 -1.593 0.663; H -0.753 -1.881 1.743; C 1.642 1.226 -2.328; C 0.784 0.009 -2.016; H 1.084 2.158 -2.215; H 2.510 1.291 -1.668; H 2.021 1.201 -3.355; H 1.351 -0.916 -2.148; H -0.067 -0.060 -2.698; O 0.742 1.509 1.112; H 1.365 2.073 0.653"}}, {"species": "SiMe3(NHSiMe3)", "name": "hexamethyldisilazane", "formula": "C6H19NSi2", "smiles": "C[Si](C)(C)N[Si](C)(C)C", "spin": "singlet"}], "run_times": ["search over shapes, conformers and spins, with the learned potential OrbMol-v2, 4 runs (3 to 42 atoms): 13 to 532 s each on 4 vCPUs (AMD EPYC).", "PBE0-D3(BJ) relaxations and vibrations, in the DFT code, 2 runs (28 to 42 atoms): 81 to 519 s each on 16 vCPUs (AMD EPYC).", "single points in four functionals, with PBE0's charges and bond orders, in the DFT code, 3 runs (28 to 45 atoms): 120 to 388 s each on 16 vCPUs (AMD EPYC).", "PBE0-D3(BJ) relaxations and vibrations, in the DFT code (3 atoms): 7 s on 4 vCPUs (AMD EPYC).", "single points in four functionals, with PBE0's charges and bond orders, in the DFT code (3 atoms): 13 s on 4 vCPUs (AMD EPYC).", "PBE0-D3(BJ) relaxations and vibrations, in the DFT code (17 atoms): 137 s on 8 vCPUs (AMD EPYC).", "single points in four functionals, with PBE0's charges and bond orders, in the DFT code (17 atoms): 98 s on 8 vCPUs (AMD EPYC).", "PBE0 single points without and with spin–orbit coupling, in the DFT code, 2 runs (42 to 45 atoms): 43 to 49 s each on 16 vCPUs (AMD EPYC).", "CCSD(T) in a triple-zeta basis, and MP2 in a quadruple-zeta one, in the DFT code, 2 runs (42 to 45 atoms): 116 to 184 s each on one H200.", "PBE0 single points without and with spin–orbit coupling, in the DFT code, 2 runs (3 to 17 atoms): 3 to 8 s each on 4 vCPUs (AMD EPYC).", "CCSD(T) in a triple-zeta basis, and MP2 in a quadruple-zeta one, in the DFT code (3 atoms): 3 s on 4 vCPUs (AMD EPYC).", "CCSD(T) in a triple-zeta basis, and MP2 in a quadruple-zeta one, in the DFT code (17 atoms): 145 s on 16 vCPUs (AMD EPYC).", "PBE0 single points without and with spin–orbit coupling, in the DFT code (28 atoms): 22 s on 8 vCPUs (AMD EPYC).", "CCSD(T) in a triple-zeta basis, and MP2 in a quadruple-zeta one, in the DFT code (28 atoms): 26 s on one H100.", "search for the saddle point, with the learned potential OrbMol-v2 (45 atoms): 2,958 s on 4 vCPUs (AMD EPYC).", "PBE0-D3(BJ) saddle search and vibrations, in the DFT code (45 atoms): 819 s on 16 vCPUs (Intel Xeon)."]}